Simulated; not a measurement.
{"series": "SH on the dangling bonds in a stack of SiO₂ on Si(110)", "what_changes": "the site", "about": "These values are gathered from the members' own records, and the series may have further members that aren't given here. A pair of members is compared in the methods that have both. The methods disagree on it if two put it in opposite orders, each by more than any stated margin, and it's otherwise too close to tell if one is within that margin. Signs are counted likewise. A percentage is null where the mean size is within the margin. Agreement between methods doesn't show that they're right.", "quantities": [{"quantity": "the binding energy against the free atoms or radicals, in eV, with the Fermi level at mid-gap in Si", "methods_and_checks": ["Plane-wave PAW DFT, with waves that fade out about a cutoff of 510 eV and end at 561, the one k-point (¼, ¼, ¼) and 0.01 eV of Gaussian smearing. The meta-GGA r²SCAN and the screened hybrid HSE06 each relaxed all the atoms, at a fixed lattice. The learned potential PET-MAD proposed the forms. Each defect is in its lowest held charge, and a group such as OH is whole unless a note says otherwise. A layer's band edges are calculated apart, in the same functional on a k-mesh, and lined up by the potential at its inner atoms. They are the bulk material's, and lack a thin layer's confinement, though a monolayer's are those of the lone sheet. A crystal's have r²SCAN's shift from spin–orbit coupling, which nothing else has, and a glass's lie in the tails of its bands. Against 10 measured activation energies of H₂'s reaction with dangling bonds and of the H's loss, with zero-point terms, HSE06 was 0.35 eV off on average (16% of their size). That missed our marks, but beat predicting no change between like cases. The others' mean misses were: HISS 0.36 eV (17%), r²SCAN 0.39 eV (18%). At the Si and Ge of a channel, its barriers counted from H₂ in the gas were on average 0.33 eV too low (21%), and its energies to free an H atom 0.48 eV too high (18%). Some of the measured barriers count from H₂ dissolved in the oxide, which could move that first error by 0.1 eV (6%) either way. Those are all in Si, SiGe, SiC or SiO₂, and no other material's, passivant's or step's energy was checked. r²SCAN's anharmonic X–H stretches were on average 2.6% from 12 measured ones, some of them on free surfaces. That failed our check, as it did no better between like cases than predicting no change. Against 10 measured levels of dangling bonds at Si and SiC under SiO₂, HSE06 was 0.58 eV off on average (28% of the gap). That failed our check, as it did no better between like cases than predicting no change. On Si its +1/0 levels were on average 0.31 eV too low (28%), and its 0/−1 levels 0.13 eV too high (12%). On SiC those of a C adatom over a second-layer C, which may not be the measured centre, were 2.01 eV too high (62%). Against 46 measured levels of main-group defects in bulk crystals, placed in the middle of such stacks' channels, HSE06 gave a value for 43, and was 0.13 eV off on average (7% of the gap). That missed our marks, but beat predicting no change between like cases. Against 24 measured levels of transition metals placed likewise, HSE06 was 0.18 eV off on average (13% of the gap). That passed our check. Against 9 measured levels in insulators, which are less surely assigned, HSE06 gave a value for 7, and was 0.54 eV off on average (8% of the insulator's calculated gap), mostly too low. That missed our marks, but beat predicting no change between like cases. Against 36 measured valence offsets at insulators, HSE06 was 0.73 eV off on average (36% of their size), mostly too low. That missed our marks, but beat predicting no change between like cases. HSE06's isotropic hyperfine couplings were a median of 22% from 9 measured ones. That missed our marks, but beat predicting no change between like cases. For SiO₂ on Si(110), the HSE06 barrier for holes from Si into amorphous SiO₂, as a mean over its interfaces, is 0.91 eV (20%) under the median of 4 laboratories' measurements. For SiO₂ on Si(110), the HSE06 barrier for electrons from the valence edge of Si into amorphous SiO₂, as a mean over its interfaces, is 0.33 eV (8%) under the median of 2 laboratories' measurements."], "members": [{"member": "a dangling bond on Si, backed by three O, at H127, 4.3 Å into the amorphous SiO₂ from interface 2, Si(110) under SiO₂", "note": "At mid-gap HSE06 has the charge +1 when bare, and 0 with the passivant. The stack was built round an H atom at this site, so a larger passivant may have less room than one that was there as the insulator grew.", "HSE06": 3.34, "HISS": 3.36, "r²SCAN": 3.6}, {"member": "a dangling bond on Si, backed by two O and one Si, at H123, 1.4 Å into the amorphous SiO₂ from interface 1, Si(110) under SiO₂", "note": "At mid-gap HSE06 has the charge +1 when bare, and 0 with the passivant. The stack was built round an H atom at this site, so a larger passivant may have less room than one that was there as the insulator grew.", "HSE06": 2.92, "HISS": 2.98, "r²SCAN": 3.11}], "agreement": {"margin": 0.05, "all methods": {"on_each_member's_sign": {"agree": 2, "disagree": 0}, "on_each_pair's_order": {"agree": 1, "disagree": 0}}, "HISS against HSE06": {"on_each_member's_sign": {"agree": 2, "disagree": 0}, "on_each_pair's_order": {"agree": 1, "disagree": 0}, "mean_difference": 0.04, "mean_absolute_difference_as_percent_of_the_mean_size": 1.3, "mean_absolute_difference_in_changes_between_members_as_percent_of_their_mean_size": 9.5}, "r²SCAN against HSE06": {"on_each_member's_sign": {"agree": 2, "disagree": 0}, "on_each_pair's_order": {"agree": 1, "disagree": 0}, "mean_difference": 0.225, "mean_absolute_difference_as_percent_of_the_mean_size": 7.2, "mean_absolute_difference_in_changes_between_members_as_percent_of_their_mean_size": 16.7}}}, {"quantity": "the energy that passivation takes up, in eV, with atoms exchanged with their elements and the Fermi level at mid-gap in Si", "methods_and_checks": ["Plane-wave PAW DFT, with waves that fade out about a cutoff of 510 eV and end at 561, the one k-point (¼, ¼, ¼) and 0.01 eV of Gaussian smearing. The meta-GGA r²SCAN and the screened hybrid HSE06 each relaxed all the atoms, at a fixed lattice. The learned potential PET-MAD proposed the forms. Each defect is in its lowest held charge, and a group such as OH is whole unless a note says otherwise. A layer's band edges are calculated apart, in the same functional on a k-mesh, and lined up by the potential at its inner atoms. They are the bulk material's, and lack a thin layer's confinement, though a monolayer's are those of the lone sheet. A crystal's have r²SCAN's shift from spin–orbit coupling, which nothing else has, and a glass's lie in the tails of its bands. Against 10 measured activation energies of H₂'s reaction with dangling bonds and of the H's loss, with zero-point terms, HSE06 was 0.35 eV off on average (16% of their size). That missed our marks, but beat predicting no change between like cases. The others' mean misses were: HISS 0.36 eV (17%), r²SCAN 0.39 eV (18%). At the Si and Ge of a channel, its barriers counted from H₂ in the gas were on average 0.33 eV too low (21%), and its energies to free an H atom 0.48 eV too high (18%). Some of the measured barriers count from H₂ dissolved in the oxide, which could move that first error by 0.1 eV (6%) either way. Those are all in Si, SiGe, SiC or SiO₂, and no other material's, passivant's or step's energy was checked. r²SCAN's anharmonic X–H stretches were on average 2.6% from 12 measured ones, some of them on free surfaces. That failed our check, as it did no better between like cases than predicting no change. Against 10 measured levels of dangling bonds at Si and SiC under SiO₂, HSE06 was 0.58 eV off on average (28% of the gap). That failed our check, as it did no better between like cases than predicting no change. On Si its +1/0 levels were on average 0.31 eV too low (28%), and its 0/−1 levels 0.13 eV too high (12%). On SiC those of a C adatom over a second-layer C, which may not be the measured centre, were 2.01 eV too high (62%). Against 46 measured levels of main-group defects in bulk crystals, placed in the middle of such stacks' channels, HSE06 gave a value for 43, and was 0.13 eV off on average (7% of the gap). That missed our marks, but beat predicting no change between like cases. Against 24 measured levels of transition metals placed likewise, HSE06 was 0.18 eV off on average (13% of the gap). That passed our check. Against 9 measured levels in insulators, which are less surely assigned, HSE06 gave a value for 7, and was 0.54 eV off on average (8% of the insulator's calculated gap), mostly too low. That missed our marks, but beat predicting no change between like cases. Against 36 measured valence offsets at insulators, HSE06 was 0.73 eV off on average (36% of their size), mostly too low. That missed our marks, but beat predicting no change between like cases. HSE06's isotropic hyperfine couplings were a median of 22% from 9 measured ones. That missed our marks, but beat predicting no change between like cases. For SiO₂ on Si(110), the HSE06 barrier for holes from Si into amorphous SiO₂, as a mean over its interfaces, is 0.91 eV (20%) under the median of 4 laboratories' measurements. For SiO₂ on Si(110), the HSE06 barrier for electrons from the valence edge of Si into amorphous SiO₂, as a mean over its interfaces, is 0.33 eV (8%) under the median of 2 laboratories' measurements."], "members": [{"member": "a dangling bond on Si, backed by three O, at H127, 4.3 Å into the amorphous SiO₂ from interface 2, Si(110) under SiO₂", "note": "At mid-gap HSE06 has the charge +1 when bare, and 0 with the passivant. The stack was built round an H atom at this site, so a larger passivant may have less room than one that was there as the insulator grew.", "HSE06": -2.0, "HISS": -2.12, "r²SCAN": -2.16}, {"member": "a dangling bond on Si, backed by two O and one Si, at H123, 1.4 Å into the amorphous SiO₂ from interface 1, Si(110) under SiO₂", "note": "At mid-gap HSE06 has the charge +1 when bare, and 0 with the passivant. The stack was built round an H atom at this site, so a larger passivant may have less room than one that was there as the insulator grew.", "HSE06": -1.57, "HISS": -1.75, "r²SCAN": -1.67}], "agreement": {"margin": 0.05, "all methods": {"on_each_member's_sign": {"agree": 2, "disagree": 0}, "on_each_pair's_order": {"agree": 1, "disagree": 0}}, "HISS against HSE06": {"on_each_member's_sign": {"agree": 2, "disagree": 0}, "on_each_pair's_order": {"agree": 1, "disagree": 0}, "mean_difference": -0.15, "mean_absolute_difference_as_percent_of_the_mean_size": 8.4, "mean_absolute_difference_in_changes_between_members_as_percent_of_their_mean_size": 14.0}, "r²SCAN against HSE06": {"on_each_member's_sign": {"agree": 2, "disagree": 0}, "on_each_pair's_order": {"agree": 1, "disagree": 0}, "mean_difference": -0.13, "mean_absolute_difference_as_percent_of_the_mean_size": 7.3, "mean_absolute_difference_in_changes_between_members_as_percent_of_their_mean_size": 14.0}}}]}